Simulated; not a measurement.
{"step": "As• + H₂O → As–OH + H", "site": "a dangling bond on As, backed by one As, one Ga and one In", "place": "1.3 Å into the In₀.₅Ga₀.₅As from interface 1, the upper As-terminated (001) face of In₀.₅Ga₀.₅As under Al₂O₃", "stack": "Al₂O₃ on As-terminated In₀.₅Ga₀.₅As(001)", "series": ["a molecule that passivates one dangling bond and frees an H atom (at H105, a dangling bond on As, backed by one As, one Ga and one In) in a stack of Al₂O₃ on As-terminated In₀.₅Ga₀.₅As(001), by the molecule", "the step X• + H₂O → X–OH + H (X is the site's own atom), at the dangling bonds in a stack of Al₂O₃ on As-terminated In₀.₅Ga₀.₅As(001)"], "model": "The clean cell has 247 atoms and is 11.8 × 11.7 Å in the plane. It repeats 20 Å of In₀.₅Ga₀.₅As and 12 Å of amorphous Al₂O₃, with no vacuum. The cell is a periodic stack of 20 Å of In₀.₅Ga₀.₅As(001), at its own r²SCAN lattice in the plane, and 12 Å of amorphous Al₂O₃, of about 3.2 g/cm³. The alloy is ordered, with In and Ga in alternate planes that are normal to the interface. The channel's two faces have 13 As–Al and 4 As–H bonds, and 4 As–As between their own atoms. The film has just enough oxygen to close every shell. The learned potentials NEP89 and PET-MAD melted the film and cooled it over about 110 ps, with restraints that kept the faces' chosen bonds, the layers and a small dipole, and kept it from crystallising. It was chosen from several such quenches for a clean gap and a weak field in the channel, in r²SCAN. r²SCAN made and undid 12 defects in it, to let it settle, and relaxed its atoms and its period. A real interface has many local structures, and this is only one model. Its faces' As was allowed to bond to the film's metal but not to O, which sets a large dipole. Seven As atoms there are threefold. In HSE06 the film's bands, and probably its defects' levels with them, lie 1.7 eV lower against the channel than on a cation-terminated (001) face, and the barrier for electrons is 1.1 eV in place of 2.8. Measured barriers are nearer the latter.", "method": "Plane-wave PAW DFT in our DFT code, with waves that fade out about a cutoff of 510 eV and end at 561, the one k-point (¼, ¼, ¼) and 0.01 eV of Gaussian smearing. A model of springs sketched routes for this step, with its possible partners and the sides from which they meet. A learned potential followed those, and proposed 4 routes. The meta-GGA r²SCAN took a single point at each one's top, and relaxed the ends of each, with all atoms free in a fixed lattice. It ran a climbing-image nudged elastic band of five inner images on 3 of them, and the one with about the lowest top is given, with a preference for the named bonds and for low ends. The screened hybrid HSE06 then relaxed that route's ends and band again. The values in the double range-separated hybrid HISS and the long-range corrected hybrid LC-ωPBE are single points on HSE06's structures. The values in r²SCAN+rVV10 and the GGA RPBE are single points on r²SCAN's structures. The periodic images of each stage's fitted dipole are removed by this study's own model of layered dielectrics. Every functional's start, top and end were solved with a search for lower electronic states. This is one step at one site of one model, and another mechanism can be lower. The energies have no vibrations, tunnelling or temperature.", "known_errors": "Against 10 measured activation energies of H₂'s reaction with dangling bonds and of the H's loss, with zero-point terms, HSE06 was 0.35 eV off on average (16% of their size). That missed our marks, but beat predicting no change between like cases. The others' mean misses were: HISS 0.36 eV (17%), r²SCAN 0.39 eV (18%). At the Si and Ge of a channel, its barriers counted from H₂ in the gas were on average 0.33 eV too low (21%), and its energies to free an H atom 0.48 eV too high (18%). Some of the measured barriers count from H₂ dissolved in the oxide, which could move that first error by 0.1 eV (6%) either way. Those are all in Si, SiGe, SiC or SiO₂, and no other material's, passivant's or step's energy was checked. In 162 cases drawn at random, a wider search from another seed found a top over 0.1 eV lower in r²SCAN for 11, by up to 1.05 eV (65% of its barrier). In 124 cases, VASP's r²SCAN barrier on the same structures differed by 0.01 eV on average (0.9%). A site alone was relaxed once from the clean stack's structure, with no search for lower forms. ", "notes": ["In HSE06 and r²SCAN the H that is given off ends bonded to Al114, and not as a free atom.", "In HSE06 and r²SCAN the program warned that an end may lie above its minimum, which would make the barrier from it too low.", "In HSE06 an atom over 5 Å away moves by over 0.4 Å between the ends, so the energies may include a change in the stack itself.", "In HSE06 the path passes a well of at least 0.63 eV, so it is more than one step, and only one of its tops was climbed.", "In HSE06 the path dips at least 0.58 eV under its start on that side of the top, so the barrier from that dip is higher.", "In r²SCAN the path from the end has to climb at least 0.65 eV out of a well past the top, which is more than its barrier. So no rate is given that way.", "In r²SCAN the path passes a well of at least 0.65 eV, so it is more than one step, and only one of its tops was climbed.", "In r²SCAN the path dips at least 0.44 eV under its start on that side of the top, so the barrier from that dip is higher.", "The two paths differ in whether As102–Al114 changes, so some of the functionals' spread may come from that."], "conventions": "The reaction energy is the end's less the start's. Each is this route's own local minimum, with the reactants or the products side by side, and their lowest form can lie well under it. Atoms keep their numbers in the clean stack, but for added ones and the site's own H, which follow those, and z runs across the layers. Each near atom is given in one periodic image, so a bond may cross the cell's edge. An IAO charge is an atom's charge in our DFT code's intrinsic atomic orbitals.", "bonds_in_HSE06": {"broken": ["As102–Al114", "O248–H250"], "formed": ["As99–O248", "Al114–H250"]}, "barrier_eV": {"HSE06": 1.93, "HISS": 2.21, "LC-ωPBE": 2.36, "r²SCAN": 1.77, "r²SCAN+rVV10": 1.75, "RPBE": 1.35}, "reverse_barrier_eV": {"HSE06": 0.69, "HISS": 0.98, "LC-ωPBE": 1.32, "r²SCAN": 0.34, "r²SCAN+rVV10": 0.33, "RPBE": 0.21}, "reaction_energy_eV": {"HSE06": 1.24, "HISS": 1.23, "LC-ωPBE": 1.04, "r²SCAN": 1.43, "r²SCAN+rVV10": 1.42, "RPBE": 1.15}, "agreement_of_the_functionals": {"spread_of_the_barrier": "1.01 eV, or 52% of HSE06's barrier", "all_give_the_reaction_energy_one_sign": true}, "paths": {"HSE06": {"distance_along_it_angstrom": [0.0, 2.22, 4.07, 6.58, 8.76, 11.1, 13.27], "uncorrected_energy_eV": [0.0, 0.05, -0.58, -0.54, 0.42, 1.95, 1.25], "lengths_angstrom": {"As99–O248": [3.03, 2.99, 3.0, 2.84, 2.15, 1.91, 1.92], "As102–Al114": [2.51, 2.5, 2.51, 2.52, 2.52, 2.63, 3.75], "Al114–H250": [6.11, 5.34, 4.59, 4.32, 3.6, 1.97, 1.58], "O248–H250": [0.97, 1.0, 2.51, 4.85, 4.18, 3.69, 4.5]}}, "r²SCAN": {"distance_along_it_angstrom": [0.0, 2.13, 3.89, 6.1, 8.22, 10.86, 12.42], "uncorrected_energy_eV": [0.0, 0.21, -0.44, -0.42, 0.16, 1.79, 1.44], "lengths_angstrom": {"As99–O248": [3.01, 2.96, 3.06, 2.86, 2.25, 1.93, 1.94], "Al114–H250": [6.02, 5.55, 4.58, 4.3, 3.91, 1.96, 1.74], "O248–H250": [0.97, 1.0, 2.38, 4.34, 4.31, 3.71, 3.5]}}}, "hydrogen's_vibrations_in_r²SCAN": {"moving_atoms_with_all_others_held": ["H250"], "harmonic_modes_per_cm": {"start": [571, 1149, 3514], "top": ["509i", 421, 880], "end": [436, 786, 1176]}, "zero_point_energy_to_add_eV": {"barrier": {"H": -0.244, "D": -0.173}, "reverse_barrier": {"H": -0.068, "D": -0.048}, "reaction_energy": {"H": -0.176, "D": -0.124}}}, "rates": {"about": "Estimates as (kT/h) exp(−barrier/kT), with any zero-point term above, and with no entropy or tunnelling. They are for atoms that already lie as at that end, so the supply of a reactant isn't in them. A barrier under 0.15 eV has none, nor has a path with no top between its ends, or an end that is held or that lies over a dip. The isotope ratio is from the harmonic partition functions of the modes above. An error of 0.1 eV is a factor of 18 at 125 °C, and of 6 at 400 °C.", "reverse at 125 °C": {"log10_per_second": {"HSE06": 5.0, "HISS": 1.4, "LC-ωPBE": -2.9}, "spread_in_decades": 7.9, "rate_over_that_with_D_for_every_moving_H": 1.9}, "reverse at 400 °C": {"log10_per_second": {"HSE06": 8.5, "HISS": 6.3, "LC-ωPBE": 3.8}, "spread_in_decades": 4.7, "rate_over_that_with_D_for_every_moving_H": 1.6}}, "electrons_in_HSE06": {"gap of In₀.₅Ga₀.₅As, eV": 0.52, "start": {"iao_charges": {"O248": -0.65, "H249": 0.36, "H250": 0.41, "As99": -0.14}, "hirshfeld_spins": {"As99": 0.41, "As104": 0.19}, "localised orbitals over the valence edge of In₀.₅Ga₀.₅As": [{"eV": -0.55, "spin": "up", "filling": 1.0, "largest_shares": {"As104": 0.16, "As99": 0.16, "Ga96": 0.04, "As88": 0.04}}, {"eV": 0.55, "spin": "down", "filling": 0.0, "largest_shares": {"As99": 0.31, "As104": 0.16, "H249": 0.08, "Ga96": 0.06}}]}, "top": {"iao_charges": {"O248": -0.7, "H249": 0.41, "H250": -0.11, "As99": 0.42}, "hirshfeld_spins": {"H250": 0.2, "As102": 0.15, "As104": 0.12, "In89": 0.11}, "localised orbitals over the valence edge of In₀.₅Ga₀.₅As": [{"eV": 0.32, "spin": "down", "filling": 0.0, "largest_shares": {"H250": 0.2, "As102": 0.12, "In89": 0.11, "As104": 0.1}}]}, "end": {"iao_charges": {"O248": -0.7, "H249": 0.41, "H250": -0.2, "As99": 0.41}, "hirshfeld_spins": {"As102": 0.64}, "localised orbitals over the valence edge of In₀.₅Ga₀.₅As": [{"eV": 0.91, "spin": "down", "filling": 0.0, "largest_shares": {"As102": 0.51, "H250": 0.12}}]}}, "ends_in_HSE06": {"start": [{"atom": "O248", "bonds_angstrom": {"H250": 0.968, "H249": 0.986, "Al200": 1.953}, "bond_angles_degrees": [104.7, 115.2, 117.4]}, {"atom": "H249", "bonds_angstrom": {"O248": 0.986}}, {"atom": "H250", "bonds_angstrom": {"O248": 0.968}}, {"atom": "As99", "bonds_angstrom": {"As104": 2.359, "Ga92": 2.608, "In91": 2.628}, "bond_angles_degrees": [107.2, 118.1, 123.5]}], "end": [{"atom": "O248", "bonds_angstrom": {"H249": 0.964, "As99": 1.92, "Al200": 2.024}, "bond_angles_degrees": [101.7, 104.5, 153.7]}, {"atom": "H249", "bonds_angstrom": {"O248": 0.964}}, {"atom": "H250", "bonds_angstrom": {"Al114": 1.58}}, {"atom": "As99", "bonds_angstrom": {"O248": 1.92, "As104": 2.503, "Ga92": 2.629, "In91": 2.669}, "bond_angles_degrees": [101.4, 105.3, 106.6, 111.0, 113.1, 119.1]}]}, "near_atoms_in_HSE06_angstrom": {"start": {"H250": [4.88, 0.64, 0.41], "Al114": [-1.21, -1.25, 1.22], "As104": [0.67, 2.54, -1.11], "O191": [-1.06, 0.53, 1.63], "As102": [0.1, -2.5, -0.52], "As99": [2.5, 1.13, -1.53], "In91": [1.53, -1.19, -2.32], "O246": [-2.97, -1.06, 1.07], "O132": [-1.1, -2.01, 2.84], "O229": [2.41, -0.54, 2.79], "O248": [4.42, -0.21, 0.39], "Al162": [1.82, -3.28, 1.1], "As88": [-0.02, 0.15, -3.95], "O153": [3.38, -2.43, 0.99], "O198": [1.29, -3.1, 2.82], "H249": [3.62, -0.05, -0.16], "Al200": [4.15, -1.04, 2.14], "Al185": [3.1, 0.88, 3.67], "O116": [-0.72, -4.66, 1.77], "Al180": [-4.37, -1.23, 2.13], "O151": [-4.39, 0.54, 2.35], "In89": [1.88, 4.65, -2.21], "O170": [4.69, 0.57, 2.8], "O215": [4.01, -2.16, 3.66], "In75": [1.7, 1.68, -5.26], "Ga92": [4.74, 1.95, -2.59], "Al135": [5.01, -3.05, 0.71], "As100": [-5.31, 2.61, -0.94], "As83": [3.32, 3.34, -4.04], "O128": [5.87, -1.89, 1.83], "Al119": [-5.65, 1.34, 3.34]}, "top, those over 0.1 Å from the start": {"H250": [0.0, 0.0, 0.0], "Al114": [-1.2, -1.05, 1.15], "As104": [0.8, 2.0, -0.68], "O191": [-1.28, 0.67, 1.86], "As102": [0.02, -2.63, -0.55], "As99": [2.82, 0.67, -1.3], "In91": [1.61, -1.49, -2.29], "O132": [-1.09, -1.9, 2.77], "O229": [2.3, -0.46, 2.81], "O248": [3.66, 0.29, 0.38], "As88": [0.12, -0.01, -3.87], "O153": [3.3, -2.32, 0.89], "H249": [4.17, 1.08, 0.58], "Al200": [3.97, -0.88, 1.99], "Al180": [-4.43, -1.13, 2.07], "O151": [-4.46, 0.64, 2.34], "In89": [1.87, 4.32, -2.03], "O170": [4.6, 0.68, 2.71], "O215": [3.97, -2.08, 3.54], "In75": [1.76, 1.53, -5.27], "Ga92": [4.85, 1.73, -2.59], "Al135": [4.94, -2.95, 0.68], "As83": [3.34, 3.12, -3.92], "O128": [5.76, -1.66, 1.64], "Al119": [-5.74, 1.43, 3.3]}, "end, those over 0.1 Å from the start": {"H250": [-0.46, -1.54, 0.17], "Al114": [-1.38, -1.05, 1.36], "As104": [0.91, 2.26, -0.79], "O191": [-1.25, 0.69, 1.79], "As102": [0.58, -3.17, -1.04], "As99": [2.84, 0.75, -1.31], "In91": [1.81, -1.42, -2.47], "O246": [-3.12, -0.93, 1.16], "O132": [-1.22, -1.92, 2.91], "O229": [2.25, -0.44, 2.83], "O248": [3.62, 0.32, 0.39], "As88": [0.17, 0.04, -3.89], "O153": [3.28, -2.3, 0.91], "O198": [1.19, -2.98, 2.73], "H249": [4.12, 1.11, 0.63], "Al200": [3.91, -0.86, 2.0], "Al185": [3.0, 0.94, 3.73], "Al180": [-4.54, -1.07, 2.18], "O151": [-4.53, 0.69, 2.39], "In89": [1.95, 4.36, -2.12], "O170": [4.54, 0.69, 2.74], "O215": [3.9, -2.08, 3.56], "In75": [1.83, 1.55, -5.29], "Ga92": [4.91, 1.73, -2.6], "Al135": [4.92, -2.92, 0.68], "As100": [-5.23, 2.52, -0.97], "As83": [3.43, 3.13, -3.96], "O128": [5.7, -1.63, 1.69], "Al119": [-5.82, 1.48, 3.34]}}, "other_routes_in_r²SCAN": ["Its top lies 0.90 eV under the given one's, and in it As99–O248 doesn't change as named.", "Its top lies 0.04 eV over the given one's."], "run_times": ["r²SCAN relaxation in our DFT code (247 atoms): 162 s on 16 vCPUs (AMD EPYC).", "r²SCAN single point with a search for lower states in our DFT code, 2 runs (246 to 247 atoms): 108 to 574 s each on 32 vCPUs (AMD EPYC, Intel Xeon).", "sketches of the reaction's routes from a model of springs: 6 s on 2 vCPUs (AMD EPYC).", "searches for saddles and their ends with a learned potential, and not DFT (249 atoms): 334 s on one shared H100.", "r²SCAN single point in our DFT code, 4 runs (249 atoms): 323 to 385 s each on 16 vCPUs (AMD EPYC 9755).", "r²SCAN relaxation of a reaction's end in our DFT code, 9 runs (246 to 249 atoms): 382 to 1,109 s each on 16 vCPUs (AMD EPYC, AMD EPYC 9755, Intel Xeon, Intel Xeon 6975P-C).", "r²SCAN elastic band in our DFT code, 3 runs (249 atoms): 158 to 289 s each on one H100.", "r²SCAN relaxation of a reaction's end in our DFT code, 2 runs (249 atoms): 18 to 19 s each on one H100.", "r²SCAN single point with a search for lower states in our DFT code, 3 runs (249 atoms): 21 to 24 s each on one H100.", "HSE06 relaxation in our DFT code (247 atoms): 280 s on 32 vCPUs (AMD EPYC).", "HSE06 single point with a search for lower states in our DFT code (247 atoms): 54 s on one H200.", "HSE06 relaxation of a reaction's end in our DFT code, 3 runs (246 to 249 atoms): 38 to 54 s each on one H100.", "HSE06 elastic band in our DFT code (249 atoms): 597 s on one H100.", "HSE06 single point with a search for lower states in our DFT code, 4 runs (246 to 249 atoms): 57 to 72 s each on one H100.", "HISS single point with a search for lower states in our DFT code, 4 runs (246 to 249 atoms): 68 to 145 s each on one H100.", "HISS single point with a search for lower states in our DFT code (247 atoms): 81 s on one H200.", "RPBE single point with a search for lower states in our DFT code, 3 runs (249 atoms): 16 to 17 s each on one H100.", "RPBE single point with a search for lower states in our DFT code, 2 runs (246 to 247 atoms): 78 to 324 s each on 32 vCPUs (AMD EPYC, Intel Xeon).", "r²SCAN+rVV10 single point with a search for lower states in our DFT code, 3 runs (249 atoms): 21 s each on one H100.", "r²SCAN+rVV10 single point with a search for lower states in our DFT code, 2 runs (246 to 247 atoms): 88 to 630 s each on 32 vCPUs (AMD EPYC, Intel Xeon).", "LC-ωPBE single point with a search for lower states in our DFT code, 4 runs (246 to 249 atoms): 143 to 207 s each on one H100.", "LC-ωPBE single point with a search for lower states in our DFT code (247 atoms): 117 s on one H200.", "r²SCAN displacements of hydrogen in our DFT code, 3 runs (249 atoms): 564 to 1,588 s each on 16 vCPUs (AMD EPYC, Intel Xeon)."]}